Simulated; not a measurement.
{"formula": "CuAu6Zn8", "space_group": "R-3", "property": "orbital make-up of the electronic states", "method": {"name": "r²SCAN, with Löwdin's projections of the states", "program": "our DFT code", "known_error": "In our tests on 61 crystals, our DFT code and VASP agreed within 0.05 eV on a centre and 1 point on a share nine times in ten, but another choice of orbitals often changes a share by 10 to 60% of itself, and typically moves a centre by 0.1 eV, or by 0.3 for an early metal's d and 0.7 for a metal's p."}, "notes": ["Our DFT code projects the states on free atoms' orbitals, made orthogonal by Löwdin's method, and our own script averages over energy, so counts and shares are approximate.", "A shell's centre is the mean energy of the middle 80% of its filled states, over all its element's atoms, and its marks are the means around their 10% and 90% points. Its count includes its share of the bonds, so a formally empty shell has one too.", "In our tests against measurement (in arXiv:1505.05245 and arXiv:2007.11150), r²SCAN put the d states of Zn and Cd 1.6 to 3.2 eV too high.", "Energies are from the Fermi level, and states are counted down to −12 eV, or −17 for Zn 3d. A shell may have gaps between its marks, so its centre is a mean and needn't be a level. Weight in a distant band can pull a mark far out, and the centre too.", "Densities of states are of both spins, and are converged to about 5%, except beside narrow peaks and in dips. Those at the Fermi level are averaged over about 0.1 eV, so beside a steep edge they take in its tail.", "These states are calculated without spin–orbit coupling, which would split Au 5d."], "caution": "Some of these results are doubtful; see the notes after them.", "structure": {"cell": {"a": 7.444, "c": 15.995}, "sites": [["Cu", "3a", 0, 0, 0], ["Au", "18f", 0.0002, 0.3349, 0.6108], ["Zn", "6c", 0, 0, 0.3358], ["Zn", "18f", 0.0011, 0.3307, 0.1181]], "relaxed_in": "r²SCAN", "starting_structure": "a calculated one from the Alexandria database"}, "values": {"filled_shells": {"Cu 3d": {"electrons_per_atom": 9.8, "centre_eV": -2.38, "lower_mark_eV": -4.1, "upper_mark_eV": -1.8}, "Au 5d": {"electrons_per_atom": 9.8, "centre_eV": -5.09, "lower_mark_eV": -7.1, "upper_mark_eV": -3.7}, "Zn 3d": {"electrons_per_atom": 10.0, "centre_eV": -7.46, "lower_mark_eV": -8.0, "upper_mark_eV": -6.4}}, "states_at_the_fermi_level_per_eV_per_atom": 0.3, "mean_states_per_eV_per_atom_in_ranges_from_the_fermi_level": {"−1.5 to 0 eV": 0.31, "−0.3 to 0 eV": 0.32, "0 to 0.3 eV": 0.29, "0 to 1.5 eV": 0.24}, "shares_at_the_fermi_level_percent": {"Au 5d": 7, "Cu 3d": 3, "Zn 3d": 1, "the rest": 89}, "states_at_the_fermi_level_per_eV_per_atom_of_its_element": {"Cu 3d": 0.12, "Au 5d": 0.053, "Zn 3d": 0.006}}, "ground_state": {"method": "r²SCAN", "program": "our DFT code", "energy_above_hull_meV_per_atom": 34, "magnetic_order": "none"}, "notes_on_the_results": {"notes": ["Within 1.5 eV of the Fermi level the density of states, per eV and atom and averaged over about 0.1 eV, is highest (0.34) at −0.35 eV. Within 1.5 eV of the Fermi level it is lowest (0.18) at +1.20 eV.", "The rest of the states lies in shells that aren't named, such as most elements' outer s, or in no orbital, as between the atoms. At the Fermi level it is so large that the named shells are a poor description. Most metals' empty p shells aren't projected on, so their neighbours' counts and shares take in part of that weight."]}, "run_times": {"this_property": ["Our DFT code, r²SCAN single point with density of states (15 atoms, 6×6×6 k-mesh, 11×11×11 k-mesh for the density of states): 32 s on 16 vCPUs (AMD EPYC)."]}}